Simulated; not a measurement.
{"formula": "PdPtCu6", "space_group": "P4/mmm", "property": "electric field gradients and quadrupole couplings", "method": {"name": "r²SCAN", "program": "our DFT code", "known_error": "These runs use's own PAW data, which differ from the ground state's."}, "notes": ["The gradients are for atoms at rest. Vzz is the tensor's principal value of largest size. A coupling is the size of eQVzz/h, for the isotope's tabulated quadrupole moment Q (Stone, IAEA, INDC(NDS)-0833, 2021). A site's number counts its element's sites in the structure's order.", "Spin–orbit coupling is left out, which can move the gradients at and beside Pt. In our tests it moved some heavy elements' by next to nothing, and Bi's in Bi₂Se₃ by over half.", "We haven't compared a gradient at Pt with measurement, so the known error doesn't cover it."], "caution": "Some of these results are doubtful; see the notes after them.", "values": {"sites": {"Pd": {"Vzz_1e21_V_per_m2": 0.08, "asymmetry": 0.0, "isotope": "105Pd", "quadrupole_coupling_size_MHz": 1.24, "highest_NQR_line_MHz": 0.373}, "Pt": {"Vzz_1e21_V_per_m2": -0.41, "asymmetry": 0.0, "Vzz_axis": "along c"}, "Cu1": {"Vzz_1e21_V_per_m2": 2.74, "asymmetry": 0.0, "isotope": "63Cu", "quadrupole_coupling_size_MHz": 14.6, "highest_NQR_line_MHz": 7.29}, "Cu2": {"Vzz_1e21_V_per_m2": 3.32, "asymmetry": 0.0, "isotope": "63Cu", "quadrupole_coupling_size_MHz": 17.7, "highest_NQR_line_MHz": 8.84}, "Cu3": {"Vzz_1e21_V_per_m2": 3.07, "asymmetry": 0.02, "isotope": "63Cu", "quadrupole_coupling_size_MHz": 16.3, "highest_NQR_line_MHz": 8.17}}}, "structure": {"cell": {"a": 3.677, "c": 7.363}, "sites": [["Pd", "1a", 0, 0, 0], ["Pt", "1b", 0, 0, 0.5], ["Cu", "1c", 0.5, 0.5, 0], ["Cu", "1d", 0.5, 0.5, 0.5], ["Cu", "4i", 0, 0.5, 0.2496]], "relaxed_in": "r²SCAN", "starting_structure": "a calculated one from the Alexandria database"}, "ground_state": {"method": "r²SCAN", "program": "our DFT code", "energy_above_hull_meV_per_atom": 3, "magnetic_order": "none"}, "notes_on_the_results": {"notes": ["At Pt, a coarser mesh of k-points changes the gradient by 9%.", "By Löwdin's projections in our DFT code, Pt's d orbitals hold 9.29 electrons, and dxy + dx²−y² − (dxz + dyz)/2 − dz² is 0.00, with z along the axis of Vzz. These counts move charge from anions to cations, so they compare only between sites with like neighbours, and to about 0.03 electron. A positive imbalance makes Vzz more positive, but uneven p orbitals, which aren't counted, often outweigh it.", "The gradient at Pd and Pt is what is left of large parts that cancel. In our repeats of gradients over 0.3 × 10²¹ V/m² that passed our other checks, our DFT code's and VASP's sizes differed by over a quarter at 3 of 36 sites of Pd.", "At Pd, Cu1, Cu2 and Cu3, a coarser mesh of k-points may change the gradient by up to a quarter, or by 0.04 × 10²¹ V/m² where it is small."]}, "run_times": {"this_property": ["Our DFT code, r²SCAN single point with electric field gradients (8 atoms, 3,872 k-points): 58 s on 4 vCPUs (Intel Xeon).", "Our DFT code, r²SCAN single point with electric field gradients on a coarser k-mesh as a check (8 atoms, 1,728 k-points): 53 s on 4 vCPUs (Intel Xeon).", "Our DFT code, r²SCAN single point (8 atoms, 968 k-points): 32 s on 4 vCPUs (AMD EPYC).", "Together these used 9.5 vCPU-minutes."]}}